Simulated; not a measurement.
{"material": "amorphous Ta₀.₉Ti₀.₁O₂.₄₅ on GaN", "family": "amorphous insulators on GaN and silicon carbide", "design": {"channel": "GaN", "host": "Ta", "guest": "Ti", "share": 0.1, "nitrogen": 0}, "what": "band alignment of amorphous Ta₀.₉Ti₀.₁O₂.₄₅ on GaN(0001)", "method": "The line-up is the mean of 10 stacks in r²SCAN, and the insulator's edges are the median of 6 vibrating cells in dielectric-dependent PBE0. All were quenched with the learned potential PET-MAD. The channel's edges are HSE06's, with spin–orbit coupling. The code is our DFT code, but for the channel's lattice and spin–orbit shift and the permittivity, which are VASP's. The interfaces are abrupt, with no interlayer. A stack has a gap if r²SCAN gives it over 0.3 eV at its one k-point. The others are averaged in, and the barriers are unsound if they are the majority. The optical permittivity is from r²SCAN in VASP.", "check_against_measurements": {"summary": "Barriers for holes were compared with 18 photoemission values from three groups, mostly of simple oxides on GaN. A change of insulator within one group's values was 0.63 eV off, against 1.03 eV for predicting no change, but among the metal oxides alone it was hardly better than predicting no change. Barriers for electrons failed the same check (1.6 eV off, no better than no change), and oxynitrides, the interface's own dipole and the other properties are unchecked.", "properties": {"barrier for holes": {"bar": "missed, with an error in a change of 0.63 eV, where 0.5 was allowed and predicting no change gives 1.03", "least_change_taken_as_resolved": "0.65 eV"}}, "failed": {"barrier for electrons": "an error in a change of 1.63 eV, against a bar of 0.50 and 1.60 for predicting no change"}}, "known_limit": "Against 12 measured cases on GaN and SiC, ten of this method's conduction edges were within about 0.8 eV, as often high as low. MgO's was about 3 eV too low, and that of an oxide of Al and Ti 1.5 eV too high. So a change in the barrier for electrons between insulators was no better than predicting none.", "caveats": ["By our own rule, a cell is partly crystallised if its cations' strongest Bragg peak is over half a perfect crystal's. Glassy ones have 0.15 to 0.4 of it, and some lie between.", "The hybrid's gaps of these glasses can miss those of real films by about 2 eV either way. Silica's is 9.9 eV against a measured 8.9 (Afanas'ev and Stesmans, 2000), and MgO's barriers on GaN are 2.3 eV for holes and 0.1 for electrons, against a measured 1.2 and 2.8 (Supardan and colleagues, 2019)."], "against_photoemission": "This very pair wasn't compared. In the check's Ta₂O₅ on GaN, the insulator's conduction edge over the channel's valence edge is 0.78 eV above one group's measured value, and the barrier for holes is 0.44 eV above one group's measured value. This design may miss by another amount.", "percent_of_stacks_with_a_gap": 100.0, "channel_gap_ev": 3.154, "values": {"electron_barrier_ev": 1.091, "hole_barrier_ev": 1.234, "insulator_gap_ev": 5.479, "density_g_cm3": 6.625, "optical_permittivity": 4.075}, "standard_errors_of_sampling": {"electron_barrier_ev": 0.051, "hole_barrier_ev": 0.082, "insulator_gap_ev": 0.08, "density_g_cm3": 0.096, "optical_permittivity": 0.077}, "partly_crystallised_but_counted_with_the_rest": {"stacks": "0 of 10", "cells_of_the_glass": "0 of 6"}, "definitions": "The barrier for holes is the channel's valence edge less the insulator's, and that for electrons is the insulator's conduction edge less the channel's. By our own rule, the glass's valence edge passes over one filled level for every 20 anions, which in oxides usually puts it 0.2 to 0.7 eV under the highest, and with nitrogen can put it further. Its conduction edge passes over up to as many empty levels that are spread over fewer than ten atoms.", "run_times": ["r²SCAN and HSE06 on the channel's crystal in our DFT code (4 atoms): 11 s on 16 vCPUs (Intel Xeon).", "melt, quench and vibrations of the glass with PET-MAD, 6 runs (100 atoms): 1,506 to 2,053 s each on 4 vCPUs (AMD EPYC).", "r²SCAN relaxation of the glass in our DFT code, 6 runs (100 atoms): 267 to 587 s each on 16 vCPUs (AMD EPYC, Intel Xeon).", "levels of the glass in our DFT code, once with HSE06 and twice with dielectric-dependent PBE0, 6 runs (100 atoms): 223 to 721 s each on 16 vCPUs (AMD EPYC, Intel Xeon).", "melt and quench of the insulator on the channel with PET-MAD, 10 runs (277 atoms): 678 to 1,717 s each on 16 vCPUs (AMD EPYC, Intel Xeon).", "r²SCAN relaxation of the stack in our DFT code, 10 runs (367 atoms): 344 to 980 s each on 16 vCPUs (AMD EPYC, Intel Xeon)."]}